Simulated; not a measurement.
{"formula": "Tl4PbTe3", "space_group": "I4/mcm", "property": "relaxed structure and ground state", "method": {"name": "r²SCAN+rVV10", "program": "dft", "spin_orbit_shift_from": {"band gap": "r²SCAN+rVV10+SOC", "formation energy": "r²SCAN+rVV10+SOC"}, "in_general": "The crystal is relaxed with density functional theory in a plane-wave PAW code, using r²SCAN+rVV10, with spin. That is r²SCAN, a meta-GGA functional, with the nonlocal rVV10 term for dispersion forces. DFT starts from a learned potential's guess (PET-MAD or PET-OMat) where that lies near the starting structure, and from the starting structure too where the guess goes far. A few collinear magnetic orders are tried wherever a moment survives, and the relaxation keeps the starting symmetry unless such an order lowers it. All this is at 0 K, for perfectly ordered crystals, without zero-point energy, spin–orbit coupling or a Hubbard U."}, "structure": {"cell": {"a": 8.87, "c": 13.137}, "sites": [["Tl", "16l", 0.146, 0.646, 0.1605], ["Pb", "4c", 0, 0, 0], ["Te", "4a", 0, 0, 0.25], ["Te", "8h", 0.3356, 0.8356, 0]], "relaxed_in": "r²SCAN+rVV10", "starting_structure": "a measured one from the Crystallography Open Database", "before_relaxation": {"space_group": "I4/mcm", "cell": {"a": 8.849, "c": 13.059}, "sites": [["Tl", "16l", 0.1476, 0.6476, 0.162], ["Pb", "4c", 0, 0, 0], ["Te", "4a", 0, 0, 0.25], ["Te", "8h", 0.336, 0.836, 0]]}}, "values": {"volume_Å3_per_atom": 32.3, "density_g_per_cm3": 9.05, "formation_energy_eV_per_atom": -0.394, "cohesive_energy_eV_per_atom": 2.9, "band_gap_eV": 0.36, "least_direct_gap_eV": 0.36, "formation_energy_with_spin_orbit_eV_per_atom": -0.326, "band_gap_with_spin_orbit_eV": 0.07, "magnetic_order": "none"}, "measured": ["Measured at an unlisted temperature: a = 8.849 Å and c = 13.059 Å (Inorganic Materials (USSR) 24, 1265, 1988; COD 1539243). The relaxed volume is 1.1% larger. In the measured cell, the relaxed fractional coordinates put every atom within 0.03 Å of its measured place."], "notes_on_the_results": {"notes": ["Relaxed Tl₄PbTe₃: space group I4/mcm, 16 atoms in the primitive cell, 32.30 Å³ per atom, 9.05 g/cm³", "Neighbours: Tl has 5 Te (1 at 3.18, 2 at 3.47 and 2 at 3.59 Å) and 4 Tl (2 at 3.50, 1 at 3.51 and 1 at 3.66 Å). Pb has 6 Te (2 at 3.28 and 4 at 3.31 Å) [PbTe₆ octahedron]. Te1 has 2 Pb at 3.28 Å and 8 Tl at 3.59 Å. Te2 has 6 Tl (2 at 3.18 and 4 at 3.47 Å) and 2 Pb at 3.31 Å. The shortest Tl–Pb distance is 4.00 Å.", "Formation energy: −0.394 eV per atom, from hcp Tl (space group P6_3/mmc), fcc Pb (space group Fm-3m) and trigonal Te (space group P3_121).", "Magnetism: no moments survive from a start with parallel spins.", "Band gap (r²SCAN+rVV10): 0.36 eV, direct, at Γ.", "Band gap in r²SCAN+rVV10, with spin–orbit coupling: 0.07 eV, against 0.36 eV without it. With it the gap is direct, or nearly so. The gaps alone don't show whether the coupling has inverted the bands.", "In r²SCAN+rVV10 the coupling raises the formation energy by 0.068 eV per atom, to −0.326."]}, "run_times": {"this_calculation": ["r²SCAN+rVV10 single point, 4 runs (16 atoms): from 13 s (3×3×3 k-mesh, light settings) to 23 s (16 k-points, spin-polarised) on 4 vCPUs (AMD EPYC), summing to 68 s.", "r²SCAN+rVV10 relaxation, 2 runs (16 atoms, 75 k-points): 11 s (2 steps) and 15 s (6 steps) on 16 vCPUs (AMD EPYC).", "r²SCAN+rVV10 single point with band energies (16 atoms, 75 k-points, bands at 34 k-points): 10 s on 16 vCPUs (AMD EPYC).", "r²SCAN+rVV10 single point with band energies (16 atoms, 75 k-points, bands at 3 k-points): 19 s on 4 vCPUs (AMD EPYC).", "r²SCAN+rVV10+SOC single point with band energies, 2 runs (16 atoms, 3×3×3 k-mesh): 20 s (bands at 9 k-points) and 23 s (with a search for the band edges over many further k-points) on 16 vCPUs (AMD EPYC).", "Together these used 27 vCPU-minutes."]}}